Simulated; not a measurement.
{"formula": "Sc2NbZn6", "space_group": "P6/mmm", "property": "optical response and colour of a metal", "method": {"name": "r²SCAN", "program": "dft", "known_error": "In our tests on 21 metals, its reflectance near 633 nm missed the measured one by 4 percentage points in the median, but by 19 to 28 in copper, TiN and AuAl₂, and in an earlier test by 38 in VN."}, "notes": ["The spectrum is that of independent particles, without local fields or spin–orbit coupling. The free electrons' damping isn't calculated, but taken as 0.1 eV. The transitions between bands are smeared by 0.1 eV, and their lifetimes, which would smooth peaks and dips, are left out.", "A reflectance is a flat surface's at normal incidence, and the colour is that of its mirror reflection in daylight. They and ε are means over polarisations. The film is free-standing and has that mean ε, and the sunlight is AM1.5G. The sphere is far smaller than the wavelength, and a value for a range is a mean over photon energy.", "The lowest plasmon is taken as the first energy at which ε₁ rises through zero with an ε₂ under 2, or under 5 if that zero is sharp. The strongest peak of energy loss can lie far higher. Over 8 eV ε₁ often grazes zero, so the plasmon can be many eV wide, and another zero could have counted. Its energy hasn't been tested against measurement."], "structure": {"cell": {"a": 7.407, "c": 3.089}, "sites": [["Sc", "2c", "1/3", "2/3", 0], ["Nb", "1a", 0, 0, 0], ["Zn", "6k", 0.3298, 0, 0.5]], "relaxed_in": "r²SCAN", "starting_structure": "a calculated one from the Alexandria database"}, "values": {"unscreened_plasma_energy_of_free_electrons_eV": 3.94, "least_unscreened_plasma_energy_over_polarisations_eV": 3.28, "polarisation_of_plasmon_and_onset": "along c", "lowest_plasmon_eV": 15.11, "interband_onset_eV": null, "reflectance_percent": {"450 nm": 49, "550 nm": 48, "633 nm": 50, "650 nm": 51}, "permittivity_at_633_nm": {"ε1": -0.32, "ε2": 15}, "interband_ε2": {"0.5 eV": 25, "0.75 eV": 46, "1 eV": 36, "1.25 eV": 27, "1.5 eV": 20, "2 eV": 14, "3 eV": 10, "5 eV": 9.9}, "plasmonic_quality_−ε1/ε2_at_633_nm": 0.02, "colour_CIELAB": {"L*": 75, "a*": 1, "b*": -1, "C*": 1}, "sunlight_absorbed_by_an_opaque_piece_percent": 45, "daylight_through_a_10_nm_film_percent": 30, "width_of_hyperbolic_range_eV": 0.0, "absorption_of_a_small_sphere_in_water_um2_per_um3": {"400 to 700 nm": 18, "700 to 1350 nm": 6.1}, "mean_interband_ε2_from_800_to_2500_nm": 33}, "ground_state": {"method": "r²SCAN", "program": "dft", "energy_above_hull_meV_per_atom": 49, "magnetic_order": "none"}, "notes_on_the_results": {"notes": ["The free electrons' plasma energy is 3.94 eV (3.3 across c and 5.0 along c). The plasmon is given for light polarised along c, where the crystal conducts best. That polarisation's ε₁ first rises through zero at 3.40 eV, but with an ε₂ of 6.2 that is too damped to count as a plasmon. The lowest zero that is sharp, or has little loss, is the plasmon at 15.11 eV.", "Up to 8 eV, the mean ε₂ of the transitions between bands has local peaks of 47 at 0.8 eV, 14 at 4.4 eV and 15 at 5.4 eV. For light polarised along c, the ε₂ of the transitions between bands is already over 1 at 0.3 eV, the lowest energy that is looked at, so no onset is given. A clear window, in which it stays under 1 just above the plasmon, is looked for only where the plasmon lies under 5 eV.", "At 633 nm, by axis, ε is 2.4 + 15i across c and −5.8 + 16i along c. Depending on the polarisation, it reflects 46% across c and 58% along c, a contrast of 12 points.", "Between 0.5 and 5 eV, a small sphere of it in water absorbs with its most prominent peak at 3.36 eV, where its cross-section for each volume is 36 μm² per μm³ and ε is −0.36 + 6.4i for the polarisation that absorbs most. By 5 eV that cross-section has risen further, to 45. The sphere's plasmon needs ε₁ near −3.5 and a small ε₂.", "From 1.68 eV to 2.61 eV, ε₁ is negative for one polarisation and positive for another, and that is the widest of several such stretches. But to count as hyperbolic it has to be larger in size than ε₂ in both, and no such range is 0.05 eV wide. Within that stretch it comes nearest at 2.13 eV, where ε is 4.2 + 15i across c and −3.9 + 14i along c."]}, "run_times": {"this_property": ["r²SCAN single point with independent-particle optics (9 atoms, 504 k-points, 116 bands, k·p interpolation between the k-points): 74 s on 4 vCPUs (AMD EPYC)."]}}